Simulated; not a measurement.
{"formula": "Ba2Cr2Ti4O13", "space_group": "C2/m", "property": "relaxed structure and formation energy", "method": {"name": "r²SCAN+U (U = 1 eV on Cr and 1.4 eV on Ti)", "program": "dft", "known_error": "On oxides and halides with a U in our tests, it missed measured formation enthalpies by 0.03 eV per atom and volumes by 1% on average. Its competing phases and elements may have used one too. Put on one zero, their energies agreed within 0.13 meV per atom in nine of ten, but about one magnetic run in fifty ended in another state."}, "notes": ["A learned potential took the relaxation's first steps, and DFT finished it. No distortion of lower symmetry was looked for, except any that an order of spins or orbitals brings, so the crystal may be unstable against one.", "The hull is built from a list of measured and predicted phases of these elements, in the same method. Most of those were relaxed by a learned potential and then loosely by DFT, which in a few left the potential's cell as it was.", "The energies of the metals with a U, and of O₂, F₂ and Cl₂, each have a shift that is fitted to measured formation enthalpies.", "A label such as Ti1 counts that element's sites, in the structure's order.", "The formation energy is relative to bcc Ba, Cr's fitted energy, Ti's fitted energy and O₂'s fitted energy.", "Our list of phases has no other structure of this formula, so none was compared.", "The relaxed crystal is itself among the listed phases, one from the Materials Project.", "Its gap is called direct or indirect in the zone of the magnetic cell, which is twice as large as the crystal's primitive cell and folds its bands.", "In our tests on oxides, the gap in r²SCAN with a U missed measured ones by 0.5 eV on average, and was about as often too wide as too narrow.", "r²SCAN+U can choose the wrong magnetic order, or give one to a crystal that really has none."], "structure": {"cell": {"a": 14.934, "b": 3.912, "c": 9.143, "beta": 98.17}, "sites": [["Ba", "4i", 0.4472, 0, 0.228], ["Cr", "4i", 0.2437, 0, 0.7592], ["Ti", "4i", 0.1245, 0, 0.0876], ["Ti", "4i", 0.1665, 0, 0.4364], ["O", "2a", 0, 0, 0], ["O", "4i", 0.0686, 0, 0.3009], ["O", "4i", 0.1297, 0, 0.6176], ["O", "4i", 0.1697, 0, 0.9169], ["O", "4i", 0.2385, 0, 0.2441], ["O", "4i", 0.3009, 0, 0.5715], ["O", "4i", 0.3666, 0, 0.8841]], "relaxed_in": "r²SCAN+U (U = 1 eV on Cr and 1.4 eV on Ti)", "before_relaxation": {"source": "a calculated one from the Materials Project", "space_group": "C2/m", "cell": {"a": 15.189, "b": 3.95, "c": 9.239, "beta": 98.29}, "sites": [["Ba", "4i", 0.4481, 0, 0.2276], ["Cr", "4i", 0.2449, 0, 0.7597], ["Ti", "4i", 0.1238, 0, 0.087], ["Ti", "4i", 0.166, 0, 0.4371], ["O", "2a", 0, 0, 0], ["O", "4i", 0.0681, 0, 0.3046], ["O", "4i", 0.1302, 0, 0.6182], ["O", "4i", 0.1691, 0, 0.9184], ["O", "4i", 0.2364, 0, 0.2424], ["O", "4i", 0.3011, 0, 0.5715], ["O", "4i", 0.3685, 0, 0.8849]]}}, "values": {"formation_energy_eV_per_atom": -3.145, "energy_above_hull_meV_per_atom": 1, "band_gap_eV": 2.45, "gap_is_direct": false, "least_direct_gap_eV": 2.47, "density_g_per_cm3": 4.89, "volume_Å3_per_atom": 12.59, "magnetic_order": "antiferromagnetic", "kind_of_order_is_decided_in_this_method": true, "net_moment_μB_per_formula_unit": 0.0, "dimensions_of_bonding": 3, "is_polar": false, "nearest_neighbours_Å": {"Ti–O": 1.78, "Cr–O": 1.94, "Ba–O": 2.69}, "neighbours": {"Ba": "11 O at 2.69 to 3.20 Å", "Cr": "6 O at 1.94 to 2.02 Å [CrO₆ octahedron, angles 83 to 99°]", "Ti1 and Ti2": "6 O at 1.78 to 2.23 Å [TiO₆ octahedron, uneven bonds, angles 77 to 108°]", "O1": "2 Ti at 1.92 Å (180° apart) and 4 Ba at 3.04 Å", "O2": "2 Ti at 1.78 and 2.23 Å (104° apart) and 2 Ba at 2.69 Å", "O3 and O4": "1 Ti at 1.79 to 1.82 Å, 1 Cr at 1.94 to 1.99 Å (Ti–O–Cr 105 to 168°) and 2 Ba at 2.76 to 2.82 Å", "O5": "2 Cr at 1.97 Å, 2 Ti at 2.06 and 2.19 Å and 1 Ba at 3.14 Å", "O6": "3 Ti (2 at 2.02 and 1 at 2.20 Å) and 1 Cr at 2.02 Å", "O7": "2 Ti at 1.98 Å, 1 Cr at 2.02 Å and 2 Ba at 3.10 and 3.20 Å"}, "shortest_distances_of_other_pairs_Å": {"Cr–Ti": 2.98, "Ti–Ti": 3.16, "Ba–Cr": 3.47, "Ba–Ti": 3.52, "Ba–Ba": 3.91, "Cr–Cr": 3.91}, "lowest_mixture_of_other_formulas": [{"formula": "Ba4Ti13O30", "space_group": "Cmce", "share_of_atoms": 0.497, "formation_energy_eV_per_atom": -3.374, "structure_is_from": "the Materials Project"}, {"formula": "BaTiO3", "space_group": "R3m", "share_of_atoms": 0.265, "formation_energy_eV_per_atom": -3.412, "structure_is_from": "the Materials Project"}, {"formula": "Cr2O3", "space_group": "R-3c", "share_of_atoms": 0.238, "formation_energy_eV_per_atom": -2.375, "structure_is_from": "the Materials Project"}], "energy_above_that_mixture_meV_per_atom": 1}, "notes_on_the_results": {"notes": ["Through its 11 O, Ba shares faces with 3 Ba, 2 Cr and 4 Ti, and corners with 2 Ba, 2 Cr and 6 Ti. Through its 6 O, Cr shares faces with 2 Ba, edges with 5 Ti, and corners with 2 Ba, 2 Cr (Cr–O–Cr 164°) and 1 Ti. Through its 6 O, Ti1 shares faces with 4 Ba, edges with 2 Cr and 1 Ti, and corners with 1 Ba, 1 Cr and 3 Ti (Ti–O–Ti 164 to 180°). Through its 6 O, Ti2 shares edges with 3 Cr and 3 Ti, and corners with 5 Ba and 2 Ti (Ti–O–Ti 151°).", "Occupations of the d shells' natural orbitals, out of 1 for each spin, with U = 1 eV on Cr and 1.4 eV on Ti: Cr, majority 0.98 × 2, 0.97, 0.31, 0.29 and minority 0.24 × 2, 0.10 × 3; Ti1, majority 0.29, 0.27, 0.21 × 2, 0.15 and minority 0.29, 0.27, 0.19 × 2, 0.15; Ti2, majority 0.30, 0.27, 0.19 × 2, 0.17 and minority 0.30, 0.27, 0.19 × 2, 0.16."]}, "run_times": {"relaxation_and_ground_state": ["The learned potential PET-OMat, first guess at the structure, which DFT may not use (21 atoms): 11 s on 4 vCPUs (Intel Xeon).", "r²SCAN+U single point, 6 runs (21 atoms): from 13 s (36 k-points, light settings) to 59 s (144 k-points, spin-polarised) on 4 vCPUs, summing to 3.2 min.", "r²SCAN+U single point, 8 runs (spin-polarised, light settings): from 11 s (21 atoms, 48 k-points) to 22 s (42 atoms, 24 k-points) on 16 vCPUs (AMD EPYC), summing to 2.4 min.", "r²SCAN+U single point (42 atoms, 72 k-points, spin-polarised): 4 s on one H100 GPU.", "r²SCAN+U relaxation (21 atoms, 36 k-points, spin-polarised, 6 steps): 29 s on 4 vCPUs (AMD EPYC 9R45).", "r²SCAN+U relaxation (42 atoms, 18 k-points, spin-polarised, 7 steps): 5 s on one H100 GPU.", "r²SCAN+U single point with band energies (42 atoms, 72 k-points, bands at 106 k-points, spin-polarised): 3.1 min on 16 vCPUs (Intel Xeon).", "r²SCAN+U single point with band energies, 2 runs (42 atoms, 72 k-points, spin-polarised): 5 s (bands at 15 k-points) and 6 s (bands at 62 k-points) on one H100 GPU.", "Together these used 1.7 vCPU-hours and 20 s of an H100."]}}